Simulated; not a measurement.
{"formula": "MgZrCo", "space_group": "Cmcm", "property": "Bader charges", "method": {"name": "r²SCAN, with Bader's analysis of the density", "program": "our DFT code", "known_error": "In our tests on over 100 crystals, our DFT code's and VASP's mean charges of an element differed by 0.01 e in the median, and by about 0.3 e at most, in perchlorates, where our DFT code's match a calculation with all the electrons."}, "notes": ["A Bader charge is not an oxidation state: in a salt it's usually smaller, and in an alloy it also counts how the atoms share the space.", "Our own script averages the atoms' charges, and gives any maximum of the density on a bond between two like atoms of a non-metal or metalloid to those atoms.", "Electrons between the atoms, as in an electride, count as an atom's unless the density has a maximum there.", "The remaining notes are on the crystal's structure and ground state.", "r²SCAN puts the magnetic metals Cr, Fe and Co too low in energy beside many of their compounds, so one that has been made can seem unstable, most of all where that element is among its competing phases.", "r²SCAN can give a metal moments that are too large, or that the real one lacks, and can choose the wrong order."], "caution": "The crystal's structure or ground state is in some doubt; see the notes after the results.", "structure": {"cell": {"a": 3.169, "b": 17.145, "c": 4.101}, "sites": [["Mg", "4c", 0, 0.2001, 0.25], ["Zr", "4c", 0, 0.4217, 0.25], ["Co", "4c", 0, 0.0488, 0.25]], "relaxed_in": "r²SCAN", "starting_structure": "a calculated one from the Alexandria database"}, "values": {"mean_charges_e": {"Mg": 0.53, "Zr": 1.24, "Co": -1.77}, "mean_basin_volumes_Å3": {"Mg": 17.2, "Zr": 16.6, "Co": 21.9}}, "ground_state": {"method": "r²SCAN", "program": "our DFT code", "energy_above_hull_meV_per_atom": 83, "magnetic_order": "antiferromagnetic"}, "notes_on_the_results": {"notes": ["The remaining notes are on the crystal's structure and ground state.", "Against the structure on which the magnetic orders were first compared, the lowest one's relaxation strains the crystal by up to 3.4% and shifts atoms by up to 0.10 Å."]}, "run_times": {"this_property": ["Our DFT code, r²SCAN single point with Bader charges (12 atoms, 540 k-points, spin-polarised): 47 s on 16 vCPUs (AMD EPYC)."]}}